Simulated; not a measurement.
{"formula": "Ba0.65Ca0.35WO4", "space_group": "C2/c", "property": "random alloy", "of": {"alloy": "Ba1-xCaxWO4", "x": 0.35}, "method": {"name": "r²SCAN on a special quasirandom cell of 120 atoms, at 0 K and without the entropy of mixing; the gap is HSE06's without spin–orbit coupling, self-consistent on one k-point, plus what a dense mesh adds in the end members, and with degenerate band edges averaged", "program": "The DFT code, and icet 4.0 for the arrangement", "known_error": "In our tests on 35 oxides of early transition metals to which it gave over 4 eV, HSE06's gap was always wider than the measured one, mostly an edge of absorption, by 1.0 eV on average; in 15 alloys, mostly of tetrahedral semiconductors, its bowing was 0.2 eV off on average."}, "notes": ["A point with no name holds a band edge of an end member, and in the alloy may lie on a valley's slope.", "The gap with spin–orbit coupling is HSE06's, less the 0.05 eV that the coupling takes from the end members' gaps in r²SCAN, in proportion.", "In our tests two codes' mixing energies differed by up to 1.3 meV per atom, which here would be 0.03 eV in the interaction parameter.", "The distances are means over each shared site's 8 nearest atoms.", "The formation energy is relative to bcc Ba, fcc Ca, bcc W and O₂ molecules.", "Coordinates of k are in the reciprocal axes of the conventional cell."], "values": {"band_gap_eV": 6.08, "band_gap_with_spin_orbit_eV": 6.03, "gap_type": "direct", "valence_top_at": "Γ", "conduction_bottom_at": "Γ", "gaps_to_the_conduction_edge_at_other_points_eV": {"zone-boundary point k = (0, 0, 1)": 6.16, "near k = (0.4, 0.37, 1)": 6.23, "near k = (0.3, 0.06, 1)": 6.33}, "bowing_at_this_x_eV": 0.3, "end_members_gaps_in_this_structure_eV": {"BaWO4": 6.34, "CaWO4": 5.71}, "mixing_energy_meV_per_atom": 21.6, "interaction_parameter_eV_per_shared_site": 0.57, "formation_energy_eV_per_atom": -2.854, "density_g_per_cm3": 6.28, "volume_Å3_per_atom": 15.46, "volume_above_vegards_law_percent": 0.3, "mean_nearest_neighbour_distances_Å": {"Ba–O": 2.73, "Ca–O": 2.54}}, "structure": {"cell": {"a": 7.766, "b": 12.245, "c": 5.49, "beta": 134.69}, "sites": [[{"Ba": 0.65, "Ca": 0.35}, "4e", 0, 0.1249, 0.25], ["W", "4e", 0, 0.6247, 0.25], ["O", "8f", 0.1345, 0.2943, 0.6507], ["O", "8f", 0.2328, 0.4558, 0.1169]], "relaxed_in": "r²SCAN", "starting_structure": "one between the relaxed BaWO4 and CaWO4, both begun in the structure of BaWO4, which is a calculated one from the Materials Project"}, "ground_state": {"method": "r²SCAN", "program": "dft", "energy_above_hull_meV_per_atom": 22}, "notes_on_the_results": {"notes": ["The structure is the supercell's average, in BaWO4's symmetry, and the atoms lie up to 0.34 Å from its sites. A learned potential took the relaxation's first steps, and DFT finished it."]}, "run_times": {"this_property": ["r²SCAN single point, 3 runs (12 atoms): from 7 s (32 k-points) to 8 s (45 k-points, spin-polarised) on 4 vCPUs (AMD EPYC), summing to 23 s.", "r²SCAN relaxation, 2 runs (12 atoms): 11 s (32 k-points, 5 steps) and 13 s (45 k-points, 7 steps) on 4 vCPUs (AMD EPYC).", "r²SCAN relaxation (12 atoms, 180 k-points, 2 steps): 6 s on 16 vCPUs (AMD EPYC).", "r²SCAN single point with band energies (12 atoms, 45 k-points, bands at 85 k-points): 4 s on 16 vCPUs (AMD EPYC).", "r²SCAN single point with band energies (12 atoms, 45 k-points, bands at 10 k-points): 8 s on 4 vCPUs (AMD EPYC).", "r²SCAN+SOC single point with band energies (12 atoms, 32 k-points, bands at 10 k-points): 6 s on 16 vCPUs (AMD EPYC).", "The learned potential PET-MAD, first guess at the structure, which DFT may not use (12 atoms): 16 s on 4 vCPUs (AMD EPYC).", "r²SCAN single point, 4 runs (12 atoms): from 11 s (80 k-points) to 24 s (60 k-points, spin-polarised) on 4 vCPUs (Intel Xeon), summing to 68 s.", "r²SCAN relaxation, 2 runs (12 atoms, 6 steps): 21 s (32 k-points) and 31 s (60 k-points) on 4 vCPUs (Intel Xeon).", "r²SCAN relaxation, 2 runs: 12 s (12 atoms, 245 k-points, 2 steps) and 2.6 min (120 atoms, 2×2×2 k-mesh, 5 steps) on 16 vCPUs (Intel Xeon).", "r²SCAN single point with band energies, 2 runs: 6 s (12 atoms, 60 k-points, bands at 123 k-points) and 2.0 min (120 atoms, 1 k-point, bands at 10 k-points) on 16 vCPUs (Intel Xeon).", "r²SCAN single point with band energies, 3 runs (12 atoms): from 9 s (10 k-points, bands at 6 k-points) to 18 s (60 k-points, bands at 19 k-points) on 4 vCPUs (Intel Xeon), summing to 37 s.", "The learned potential PET-MAD, relaxations of the shaken end members, with the choice of their supercell (120 atoms): 41 s on 4 vCPUs (Intel Xeon).", "HSE06 single point with band energies, 4 runs (12 atoms, bands at 6 k-points): from 10 s (10 k-points) to 23 s (32 k-points) on 16 vCPUs, summing to 65 s.", "icet and the learned potential PET-MAD, search for a special quasirandom structure, and its relaxation to start DFT from (120 atoms): 1.7 min on 4 vCPUs (AMD EPYC).", "r²SCAN+SOC single point with band energies, 2 runs (12 atoms, 10 k-points, bands at 6 k-points): 26 to 32 s each on 4 vCPUs (Intel Xeon).", "HSE06 single point with unfolded bands (120 atoms, 1 k-point, bands at 6 k-points): 1.7 h on 16 vCPUs (Intel Xeon).", "Together these used 29 vCPU-hours.", "Of these, the runs added for a random alloy's supercell (methods run: r²SCAN, a learned potential, HSE06, r²SCAN+SOC) used 29 vCPU-hours.", "A calculation may also rest on runs that weren't added for it.", "Its runs, timed or not, include those on its pure end members."]}}